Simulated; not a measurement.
{"formula": "C6H4Au2Cl6N2S2", "space_group": "C2/c", "property": "spin–orbit splittings at the band edges", "method": {"name": "r²SCAN with spin–orbit coupling", "program": "dft", "known_error": "In our tests on 11 semiconductors with no atom heavier than tellurium, r²SCAN's split-off energies were typically 5% under the measured ones (in Carrier and Wei, arXiv:cond-mat/0403409), while its gaps are usually too narrow, and its spin splittings have had only one test against measurement (Sakano et al., arXiv:1205.3005)."}, "notes": ["The bands, and so the gap, were made self-consistent with spin–orbit coupling, with no atom moved.", "The crystal has an inversion, which with time reversal keeps every level twofold, so no band's spins are split.", "Coordinates of k are in the reciprocal axes of the conventional cell."], "caution": "The crystal's structure or ground state is in some doubt; see the notes after the results.", "structure": {"cell": {"a": 9.18, "b": 16.217, "c": 10.536, "beta": 94.53}, "sites": [["Au", "4c", 0.25, 0.25, 0], ["Au", "4e", 0, 0.2428, 0.25], ["C", "8f", 0.0737, 0.0702, 0.2788], ["C", "8f", 0.1654, 0.0078, 0.3186], ["C", "8f", 0.2292, 0.3553, 0.648], ["N", "8f", 0.136, 0.1473, 0.2999], ["H", "8f", 0.1448, 0.0577, 0.8172], ["H", "8f", 0.1626, 0.3014, 0.6252], ["S", "8f", 0.1713, 0.4531, 0.62], ["Cl", "8f", 0.0314, 0.1882, 0.9336], ["Cl", "8f", 0.1501, 0.3768, 0.9508], ["Cl", "8f", 0.1661, 0.3407, 0.3154]], "relaxed_in": "r²SCAN+rVV10", "starting_structure": "a measured one from the Crystallography Open Database"}, "values": {"r²SCAN_gap_without_the_coupling_eV": 1.65, "r²SCAN_gap_with_the_coupling_eV": 1.69, "valence_top_at": "zone-boundary point k = (0, 1, 0)", "conduction_bottom_at": "Γ", "valence_spin_splitting_meV": 0, "valence_spin_splitting_coefficient_α_eV_Å": 0, "conduction_spin_splitting_meV": 0, "conduction_spin_splitting_coefficient_α_eV_Å": 0}, "ground_state": {"method": "r²SCAN+rVV10", "program": "dft", "energy_above_hull_meV_per_atom": 163, "magnetic_order": "none"}, "notes_on_the_results": {"notes": ["Without the coupling, neither edge is a threefold level that lies clear of the other bands, so no split-off energy is given.", "The remaining notes are on the crystal's structure and ground state.", "In our tests on crystals of molecules, so narrow a gap in r²SCAN+rVV10 was typically 25 to 40% narrower than HSE06's."]}, "run_times": {"this_property": ["r²SCAN single point, 2 runs (44 atoms): 12 s (18 k-points) and 26 s (60 k-points) on 16 vCPUs.", "r²SCAN single point with band energies, 2 runs (44 atoms, 18 k-points): 36 s (bands at 10 k-points) and 46 s (bands at 52 k-points) on 16 vCPUs (Intel Xeon).", "r²SCAN+SOC single point with band energies (44 atoms, 18 k-points, with a search for the band edges over many further k-points): 53 s on 16 vCPUs (Intel Xeon).", "Together these used 46 vCPU-minutes."]}}